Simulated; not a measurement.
{"formula": "AlI3", "space_group": "P2_1/c", "property": "relaxed structure and ground state", "method": {"name": "r²SCAN+D4", "program": "dft", "in_general": "The crystal is relaxed with density functional theory in a plane-wave PAW code, using r²SCAN+D4, with spin. That is r²SCAN, a meta-GGA functional, with the D4 correction for dispersion forces. DFT starts from a learned potential's guess (PET-MAD or PET-OMat) where that lies near the starting structure, and from the starting structure too where the guess goes far. A few collinear magnetic orders are tried wherever a moment survives, and the relaxation keeps the starting symmetry unless such an order lowers it. All this is at 0 K, for perfectly ordered crystals, without zero-point energy, spin–orbit coupling or a Hubbard U. D4 adds an attraction between pairs of atoms, whose strength goes by their elements, their numbers of neighbours and their estimated charges, and a term for triples. For many elements the pairs' strength can change abruptly with the number of neighbours, which put steps of up to 40 meV per atom in the energies of their measured crystals as we scaled the cells. Such steps turned up with Be, Na, Mg, K, Ca, Cr, Mn, Fe, Co, Ni, Rb, Sr, Tc, Ru, Pd, In, Sn, Cs, Ba, Eu, Re, Os, Tl and Pb, though seldom with some of them. Smaller ones, of up to about 7 meV per atom, also turned up with some of the other elements, most often Mo and W.", "caveats": ["Spin–orbit coupling, which is left out, may narrow this gap. In our tests on 207 iodides, pooled over methods from PBE and r²SCAN to hybrids and G₀W₀, it took 0.2 eV off the gap in the median, and up to 0.5."]}, "structure": {"cell": {"a": 9.674, "b": 6.149, "c": 12.032, "beta": 108}, "sites": [["Al", "4e", 0.1936, 0.0023, 0.048], ["I", "4e", 0.001, 0.7263, 0.3835], ["I", "4e", 0.3261, 0.2507, 0.4534], ["I", "4e", 0.3295, 0.7419, 0.7087]], "relaxed_in": "r²SCAN+D4", "starting_structure": "a measured one from the Crystallography Open Database", "before_relaxation": {"space_group": "P2_1/c", "cell": {"a": 9.591, "b": 6.069, "c": 11.902, "beta": 108.05}, "sites": [["Al", "4e", 0.1947, 0.0019, 0.0485], ["I", "4e", 0.0008, 0.7312, 0.3833], ["I", "4e", 0.3274, 0.2495, 0.4538], ["I", "4e", 0.3295, 0.7448, 0.7094]]}}, "values": {"volume_Å3_per_atom": 42.54, "density_g_per_cm3": 3.98, "formation_energy_eV_per_atom": -0.749, "band_gap_eV": 3.53, "least_direct_gap_eV": 3.56, "magnetic_order": "none"}, "measured": ["Measured at an unlisted temperature: a = 9.591 Å, b = 6.069 Å, c = 11.902 Å and β = 108.05° (Zeitschrift für Kristallographie 219, 88, 2004; COD 8104000). The relaxed volume is 3.3% larger. In the measured cell, the relaxed fractional coordinates put every atom within 0.03 Å of its measured place."], "notes_on_the_results": {"notes": ["Relaxed AlI₃: space group P2_1/c, 16 atoms in the primitive cell, 42.54 Å³ per atom, 3.98 g/cm³", "Neighbours: Al has 4 I (2 at 2.48 and 2 at 2.66 Å) [AlI₄ tetrahedron, angles 96 to 120°]. I1 has 2 Al at 2.66 Å (84° apart). I2 has 1 Al at 2.48 Å. I3 has 1 Al at 2.48 Å. The shortest Al–Al distance is 3.56 Å.", "The strongest bonds, judged by their lengths, form separate Al₂I₆ groups, and the shortest contact between those is I–I at 4.23 Å.", "Formation energy: −0.749 eV per atom, from fcc Al (space group Fm-3m) and solid I₂ (space group Cmce).", "Magnetism: no moments survive from a start with parallel spins.", "Band gap (r²SCAN+D4): 3.53 eV, indirect, from a point near k = (0.32, 0.37, 0.3) to Γ. The least direct gap is 3.56 eV, at Γ. Spin–orbit coupling, which is left out, may narrow this gap. In our tests on 207 iodides, pooled over methods from PBE and r²SCAN to hybrids and G₀W₀, it took 0.2 eV off the gap in the median, and up to 0.5. Here k is in the reciprocal axes of the conventional cell."]}, "run_times": {"this_calculation": ["r²SCAN+D4 single point (16 atoms, 18 k-points, spin-polarised): 21 s on 4 vCPUs (AMD EPYC).", "r²SCAN+D4 relaxation, 2 runs (16 atoms): 10 s (60 k-points, 2 steps) and 12 s (18 k-points, 7 steps) on 16 vCPUs (AMD EPYC).", "r²SCAN+D4 single point with band energies, 3 runs (16 atoms, 18 k-points): from 7 s (bands at 20 k-points) to 15 s (bands at 56 k-points) on 16 vCPUs (AMD EPYC), summing to 29 s.", "Together these used 15 vCPU-minutes."]}}